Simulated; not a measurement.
{"material": "W(110) on TiC(110) (rock salt structure)", "family": "metal films on conducting carbides and nitrides", "design": {"metal": "W(110)", "substrate": "TiC(110)"}, "interface": "W(110) on TiC(110) (rock salt structure)", "metal_structure": "bcc", "model": "A clean film on a clean face, at 0 K. It is strained to a common cell with at least six of its atoms to a layer, and never to a smaller one or a multiple of that, even where the two lattices match, so it usually meets the face at many different sites. The work of adhesion is the work to part them, or twice the metal's surface energy if that is less. The contact angle follows from it by the Young–Dupré equation.", "method": "r²SCAN+rVV10 with PAW, in the DFT code. The learned potential PET-MAD searched for the face's reconstruction and the film's placing, and DFT relaxed the lowest that it found, with the ceramic's lower half held and the film's outer layers rigid. There is no dipole correction. The film was laid on two reconstructions. The first is from a search of the face's smallest cell, and the second is the lowest that fits this cell from further searches, of larger cells too. The work is counted from the more stable interface, which is the first, to the lower of the two bare slabs and of the two free films. The structures, the distances and the work before the sides relax are that interface's. The ceramic's surface energy is that of the lowest reconstruction that PET-MAD found in short searches of the face's smallest cell and of larger ones, by r²SCAN+rVV10, with its own PAW datasets and a smooth cutoff centred on 390 eV. It was relaxed on the slab's top, and the underside's share was taken off, so that the value is for a slab with it on both faces. A longer search might lower it. Each material's crystal, the ceramic's surface energy and the metal's were calculated once beforehand, and aren't among this design's timed runs. The crystals are from the DFT code, and a surface energy whose method isn't given above is from the DFT code.", "check_against_measurements": {"summary": "The work of adhesion was compared with published wetting, mostly read at second hand (Samsonov 1980, Xiao 1996, Nicholas 1998, Frage 2002, and others). Nearly all is of liquid drops, whose works were divided by 0.78, the median ratio of the liquids' measured tensions to the calculated surface energies. Only six pairs on these crystals were scored, too few for a verdict. Changes between Ag, Cu, Co and Ni on TiN were 0.89 J/m² off, against 1.68 for predicting none. The one change of substrate was 2.7 J/m² off, against a single doubtful angle for Co on ZrN, so the least change is supported only for a change of metal. On TiN and TiC, Ag, Cu, Co and Sn came out 0.5 to 1.2 J/m² too high. Pairs that reacted in the laboratory or were disputed were left out, though some are allowed here, such as Co on TiC. The angle was not scored, and the height is unchecked. Those six are all on the rock salt structure. Two that were found later, Cu on Mo₂C and Ag on Ti₂SnC, were missed by 0.1 and 0.2 J/m². The second was calculated to wet fully, so its value is just twice silver's surface energy. The other structures are unchecked, as are films of Sb, Bi and compounds.", "properties": {"work of adhesion": {"bar": "missed, with an error in a change of 1.30 J/m² where at most 0.45 was allowed, on 4 independent changes where 8 were needed", "least_change_taken_as_resolved": "1.5 J/m²"}}}, "caution": "Some of these results are doubtful; see the notes after them.", "work_of_adhesion_J_per_m2": 5.02, "work_to_part_J_per_m2": 5.02, "work_to_part_before_sides_relax_J_per_m2": 6.86, "work_to_part_by_PET_MAD_J_per_m2": null, "given_back_as_sides_relax_J_per_m2": null, "contact_angle_degrees": 73, "metal_surface_energy_J_per_m2": 3.91, "ceramic_surface_energy_mean_of_both_faces_J_per_m2": 3.45, "first_layer_above_highest_ceramic_atom_angstrom": 1.49, "first_layer_to_nearest_ceramic_atom": {"W–C": {"least_angstrom": 2.0, "mean_angstrom": 2.27, "film_atoms": 11, "film_atoms_near_the_least": 9, "near_means_within_angstrom": 0.35}, "W–Ti": {"least_angstrom": 2.55, "mean_angstrom": 2.75, "film_atoms": 11, "film_atoms_near_the_least": 7, "near_means_within_angstrom": 0.35}}, "in_the_top_angstrom_of_a_cell_of_the_bare_face": "1 C and 1 Ti, for the reconstruction under the film", "area_angstrom2": 79.2, "film_principal_strains": [0.0095, 0.0095], "angle_as_laid_between_film_shortest_in_plane_bond_and_face_shortest_repeat_degrees": 25.2, "k_mesh": [5, 2, 1], "structure_relaxed_by_PET_MAD": {"cell_angstrom": [[3.055, 4.321, 0.0], [-12.221, 8.642, 0.0], [0.0, 0.0, 27.409]], "elements": ["C", "C", "C", "C", "C", "C", "Ti", "Ti", "Ti", "Ti", "Ti", "Ti", "C", "C", "C", "C", "C", "C", "Ti", "Ti", "Ti", "Ti", "Ti", "Ti", "C", "C", "C", "C", "C", "C", "Ti", "Ti", "Ti", "Ti", "Ti", "Ti", "C", "C", "C", "C", "C", "C", "Ti", "Ti", "Ti", "Ti", "Ti", "Ti", "C", "C", "C", "C", "C", "C", "Ti", "Ti", "Ti", "Ti", "Ti", "Ti", "C", "C", "C", "C", "C", "C", "Ti", "Ti", "Ti", "Ti", "Ti", "Ti", "W", "W", "W", "W", "W", "W", "W", "W", "W", "W", "W", "W", "W", "W", "W", "W", "W", "W", "W", "W", "W", "W", "W", "W", "W", "W", "W", "W", "W", "W", "W", "W", "W", "W", "W", "W", "W", "W", "W", "W", "W", "W", "W", "W"], "positions_angstrom": [[-9.167, 10.804, 5.5], [-6.112, 6.483, 5.5], [-9.167, 6.483, 5.5], [-3.056, 6.483, 5.5], [-0.001, 2.162, 5.5], [-3.056, 2.162, 5.5], [-9.165, 8.641, 5.62], [-6.11, 4.32, 5.62], [-6.11, 8.641, 5.62], [-3.055, 4.32, 5.62], [-12.22, 8.641, 5.62], [0.001, 4.32, 5.62], [-7.638, 8.642, 6.951], [-4.583, 4.321, 6.951], [-4.583, 8.642, 6.951], [-1.527, 4.321, 6.951], [-10.693, 8.642, 6.951], [1.528, 4.321, 6.951], [-7.638, 10.802, 6.975], [-4.583, 6.481, 6.975], [-7.638, 6.481, 6.975], [-1.528, 6.481, 6.975], [1.527, 2.16, 6.975], [-1.528, 2.16, 6.975], [-9.166, 10.802, 8.559], [-6.111, 6.481, 8.559], [-9.166, 6.481, 8.559], [-3.055, 6.481, 8.559], [0.0, 2.16, 8.559], [-3.055, 2.16, 8.559], [-9.166, 8.642, 8.559], [-6.111, 4.321, 8.559], [-6.111, 8.642, 8.559], [-3.055, 4.321, 8.559], [0.0, 0.0, 8.559], [0.0, 4.321, 8.559], [-7.628, 8.648, 10.087], [-4.609, 4.299, 10.116], [-4.597, 8.629, 10.114], [-1.535, 4.313, 10.106], [-10.676, 8.658, 10.099], [1.546, 4.334, 10.109], [-7.623, 10.807, 10.038], [-4.607, 6.463, 10.058], [-7.637, 6.488, 10.051], [-1.545, 6.485, 10.054], [1.55, 2.176, 10.04], [-1.526, 2.152, 10.048], [-9.105, 10.85, 11.584], [-6.161, 6.46, 11.614], [-9.134, 6.492, 11.6], [-3.142, 6.439, 11.647], [0.068, 2.179, 11.635], [-3.068, 2.138, 11.67], [-9.125, 8.677, 11.628], [-6.185, 4.276, 11.667], [-6.115, 8.652, 11.63], [-3.093, 4.268, 11.597], [0.059, 0.034, 11.607], [-0.007, 4.337, 11.563], [-7.781, 8.832, 13.588], [-4.687, 4.168, 13.648], [-4.711, 8.618, 13.24], [-1.532, 4.276, 13.143], [-10.544, 8.691, 13.217], [1.668, 4.361, 13.676], [-7.57, 10.918, 12.965], [-4.722, 6.465, 12.997], [-7.656, 6.424, 13.005], [-1.634, 6.35, 13.003], [-10.559, 10.833, 12.954], [-1.454, 2.216, 12.988], [-3.313, 10.895, 15.397], [-3.476, 8.262, 14.907], [-0.796, 9.755, 15.283], [-5.93, 12.02, 15.082], [-6.158, 9.184, 14.943], [-8.576, 13.127, 14.908], [-8.753, 10.354, 15.264], [-10.988, 14.374, 15.39], [-8.179, 15.957, 15.322], [-13.261, 15.687, 15.374], [-10.609, 17.206, 15.143], [-1.971, 11.699, 17.444], [-2.256, 8.94, 17.482], [-2.523, 6.208, 17.481], [-4.524, 12.815, 17.429], [-4.787, 10.08, 17.41], [-7.036, 13.949, 17.413], [-7.322, 11.22, 17.378], [-9.525, 15.156, 17.497], [-9.798, 12.397, 17.472], [-11.989, 16.41, 17.513], [-12.286, 13.604, 17.519], [-3.396, 10.868, 19.673], [-3.674, 8.118, 19.673], [-0.896, 9.689, 19.673], [-5.896, 12.046, 19.673], [-6.173, 9.296, 19.673], [-8.395, 13.224, 19.673], [-8.673, 10.475, 19.673], [-10.895, 14.403, 19.673], [-8.118, 15.974, 19.673], [-13.395, 15.581, 19.673], [-10.617, 17.152, 19.673], [-2.007, 11.653, 21.909], [-2.285, 8.904, 21.909], [-2.562, 6.154, 21.909], [-4.507, 12.832, 21.909], [-4.784, 10.082, 21.909], [-7.006, 14.01, 21.909], [-7.284, 11.26, 21.909], [-9.506, 15.188, 21.909], [-9.784, 12.439, 21.909], [-12.006, 16.367, 21.909], [-12.284, 13.617, 21.909]]}, "structure_relaxed_by_DFT": {"cell_angstrom": [[3.055, 4.321, 0.0], [-12.221, 8.642, 0.0], [0.0, 0.0, 27.409]], "elements": ["C", "C", "C", "C", "C", "C", "Ti", "Ti", "Ti", "Ti", "Ti", "Ti", "C", "C", "C", "C", "C", "C", "Ti", "Ti", "Ti", "Ti", "Ti", "Ti", "C", "C", "C", "C", "C", "C", "Ti", "Ti", "Ti", "Ti", "Ti", "Ti", "C", "C", "C", "C", "C", "C", "Ti", "Ti", "Ti", "Ti", "Ti", "Ti", "C", "C", "C", "C", "C", "C", "Ti", "Ti", "Ti", "Ti", "Ti", "Ti", "C", "C", "C", "C", "C", "C", "Ti", "Ti", "Ti", "Ti", "Ti", "Ti", "W", "W", "W", "W", "W", "W", "W", "W", "W", "W", "W", "W", "W", "W", "W", "W", "W", "W", "W", "W", "W", "W", "W", "W", "W", "W", "W", "W", "W", "W", "W", "W", "W", "W", "W", "W", "W", "W", "W", "W", "W", "W", "W", "W"], "positions_angstrom": [[-9.167, 10.804, 5.5], [-6.112, 6.483, 5.5], [-9.167, 6.483, 5.5], [-3.056, 6.483, 5.5], [-0.001, 2.162, 5.5], [-3.056, 2.162, 5.5], [-9.165, 8.641, 5.62], [-6.11, 4.32, 5.62], [-6.11, 8.641, 5.62], [-3.055, 4.32, 5.62], [-12.22, 8.641, 5.62], [0.001, 4.32, 5.62], [-7.638, 8.642, 6.951], [-4.583, 4.321, 6.951], [-4.583, 8.642, 6.951], [-1.527, 4.321, 6.951], [-10.693, 8.642, 6.951], [1.528, 4.321, 6.951], [-7.638, 10.802, 6.975], [-4.583, 6.481, 6.975], [-7.638, 6.481, 6.975], [-1.528, 6.481, 6.975], [1.527, 2.16, 6.975], [-1.528, 2.16, 6.975], [-9.166, 10.802, 8.559], [-6.111, 6.481, 8.559], [-9.166, 6.481, 8.559], [-3.055, 6.481, 8.559], [0.0, 2.16, 8.559], [-3.055, 2.16, 8.559], [-9.166, 8.642, 8.559], [-6.111, 4.321, 8.559], [-6.111, 8.642, 8.559], [-3.055, 4.321, 8.559], [0.0, 0.0, 8.559], [0.0, 4.321, 8.559], [-7.628, 8.646, 10.066], [-4.614, 4.298, 10.092], [-4.601, 8.627, 10.084], [-1.533, 4.312, 10.081], [-10.67, 8.661, 10.076], [1.552, 4.336, 10.087], [-7.62, 10.807, 10.015], [-4.604, 6.448, 10.022], [-7.642, 6.493, 10.021], [-1.544, 6.476, 10.023], [1.553, 2.18, 10.014], [-1.526, 2.156, 10.016], [-9.102, 10.851, 11.581], [-6.167, 6.459, 11.61], [-9.141, 6.485, 11.587], [-3.138, 6.432, 11.624], [0.069, 2.186, 11.625], [-3.068, 2.138, 11.645], [-9.141, 8.672, 11.581], [-6.187, 4.26, 11.594], [-6.087, 8.642, 11.553], [-3.079, 4.27, 11.57], [0.065, 0.04, 11.56], [-0.015, 4.337, 11.544], [-7.828, 8.883, 13.691], [-4.665, 4.157, 13.649], [-4.714, 8.607, 13.216], [-1.536, 4.283, 13.105], [-10.548, 8.677, 13.209], [1.661, 4.374, 13.678], [-7.568, 10.907, 12.97], [-4.724, 6.444, 12.974], [-7.677, 6.388, 13.001], [-1.626, 6.363, 12.974], [-10.558, 10.843, 12.947], [-1.459, 2.212, 12.965], [-3.3, 10.958, 15.35], [-3.504, 8.307, 14.897], [-0.795, 9.786, 15.257], [-5.936, 12.033, 15.104], [-6.147, 9.292, 15.041], [-8.55, 13.151, 14.921], [-8.748, 10.374, 15.275], [-10.988, 14.398, 15.364], [-8.188, 15.982, 15.296], [-13.263, 15.711, 15.35], [-10.606, 17.22, 15.108], [-1.954, 11.728, 17.411], [-2.253, 8.97, 17.442], [-2.522, 6.24, 17.442], [-4.512, 12.852, 17.418], [-4.774, 10.111, 17.378], [-7.052, 13.97, 17.391], [-7.31, 11.25, 17.373], [-9.523, 15.174, 17.456], [-9.797, 12.418, 17.439], [-11.977, 16.43, 17.472], [-12.291, 13.634, 17.475], [-3.389, 10.893, 19.645], [-3.667, 8.143, 19.645], [-0.89, 9.715, 19.645], [-5.889, 12.071, 19.645], [-6.167, 9.322, 19.645], [-8.389, 13.25, 19.645], [-8.667, 10.5, 19.645], [-10.889, 14.428, 19.645], [-8.111, 16.0, 19.645], [-13.388, 15.607, 19.645], [-10.611, 17.178, 19.645], [-2.001, 11.679, 21.881], [-2.278, 8.929, 21.881], [-2.556, 6.179, 21.881], [-4.5, 12.857, 21.881], [-4.778, 10.107, 21.881], [-7.0, 14.036, 21.881], [-7.278, 11.286, 21.881], [-9.5, 15.214, 21.881], [-9.778, 12.464, 21.881], [-12.0, 16.392, 21.881], [-12.277, 13.643, 21.881]]}, "notes_on_the_results": {"warnings": ["The film lies on a reconstruction that, when bare, is 0.14 J/m² above the other. The work to part assumes that the face has time to rebuild as it's bared, and would be 5.17 J/m² if it hadn't. A film that is laid cold may stay on the lower reconstruction, where it takes 4.52 J/m² to part.", "The lowest reconstruction that was found lies 0.06 J/m² below the bare slab to which the work to part is counted, but doesn't fit this cell. So the work may be up to that much too high. The searches were short, so there may be lower ones."], "why_null": "work_to_part_by_PET_MAD_J_per_m2 and given_back_as_sides_relax_J_per_m2 weren't calculated for the slabs that give the work to part."}, "run_times": ["search of a film's placings with PET-MAD (116 atoms): 60 s on 16 vCPUs (AMD EPYC).", "r²SCAN+rVV10 relaxation of a slab, 6 runs (44 to 116 atoms): 83 to 1,179 s each on 16 vCPUs (AMD EPYC, Intel Xeon).", "r²SCAN+rVV10 single point of a bare slab, 2 runs (72 atoms): 36 to 38 s each on 16 vCPUs (Intel Xeon).", "r²SCAN+rVV10 single point of a bare film in the DFT code, 2 runs (44 atoms): 32 to 60 s each on 16 vCPUs (Intel Xeon).", "r²SCAN+rVV10 single point of a joined cell, 2 runs (116 atoms): 151 to 202 s each on 16 vCPUs (Intel Xeon).", "search of a film's placings with PET-MAD (116 atoms): 95 s on 16 vCPUs (AMD EPYC).", "r²SCAN+rVV10 relaxation of a joined cell (116 atoms): 529 s on 16 vCPUs (Intel Xeon).", "r²SCAN+rVV10 relaxation of a bare slab, 2 runs (72 atoms): 63 to 401 s each on 16 vCPUs (Intel Xeon).", "r²SCAN+rVV10 relaxation of a bare film in the DFT code, 2 runs (44 atoms): 112 to 355 s each on 16 vCPUs (Intel Xeon)."]}